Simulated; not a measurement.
{"formula": "PF5", "space_group": "I4/m", "property": "surface energy and band edges", "of": {"face": "(1 0 0)", "termination": "half a plane of F, with F at 1.14 Å beneath it as cut"}, "method": {"name": "r²SCAN+rVV10 on a slab, with HSE06 for the band edges that are marked so", "program": "dft", "known_error": "In our tests on ten faces, ionisation energies were on average 0.4 eV off in HSE06 and 0.8 in r²SCAN, and up to 1.1 and 1.7 too low (MgO), and seven faces' affinities 0.3 and 0.4 eV off on average, and up to 0.9 and 1.2; the surface energy is untested."}, "notes": ["Layers, chains or molecules can stay where the learned potential left them, with forces under the limit, so the outer atoms' moves are unsure.", "The cut leaves half of one plane on each side, and a face that ends in a whole plane can have very different values.", "The cut breaks no bond between nearest neighbours.", "The slab is bare and stoichiometric. A learned potential (PET-OMat) chose its cut and starting positions, from which r²SCAN+rVV10 relaxed it, with its middle held. A reconstruction may have been missed.", "The remaining notes are on the crystal's structure and ground state.", "The gap of a halide in r²SCAN+rVV10 is typically 25 to 35% too narrow, by our tests."], "caution": "Some of these results are doubtful; see the notes after them.", "structure": {"cell": {"a": 6.125, "c": 3.584}, "sites": [["P", "2a", 0, 0, 0], ["F", "2b", 0, 0, 0.5], ["F", "8h", 0.0617, 0.2473, 0]], "relaxed_in": "r²SCAN+rVV10", "starting_structure": "a guess, made by putting other elements into another crystal's structure, and relaxing or resizing it with learned potentials", "slab": {"atoms": 42, "thickness_A": 21.4, "surface_cell": {"a": 3.58, "b": 6.12, "gamma": 90.0}}}, "values": {"surface_energy_J_per_m2": null, "ionisation_energy_eV": 10.55, "electron_affinity_eV": 3.17, "ionisation_energy_hse06_eV": 11.81, "electron_affinity_hse06_eV": 2.83, "gap_at_face_eV": 7.37, "tensile_surface_stress_averaged_over_directions_N_per_m": 0.1, "outer_atoms_move_out_from_slab_middle_A": {"F": 0.03}}, "ground_state": {"method": "r²SCAN+rVV10", "program": "dft", "energy_above_hull_meV_per_atom": 131, "magnetic_order": "none"}, "notes_on_the_results": {"notes": ["Relaxed in a learned potential, the crystal would itself distort in this face's cell. That may have lowered the surface energy by up to 0.23 J/m², so it isn't given as a value. The slab's free planes may have distorted too, so its other values are less sure.", "The gap is wider than any in our tests, so the band edges may be off by more than in those.", "The remaining notes are on the crystal's structure and ground state.", "The crystal lies 131 meV per atom above another structure of this formula, one from the Materials Project in space group P6_3/mmc, made of separate PF₅ molecules."]}, "run_times": {"this_property": ["The learned potential PET-OMat, first guess at the structure, which DFT may not use (6 atoms): 9 s on 4 vCPUs (AMD EPYC).", "The learned potential PET-OMat, screening and relaxations of candidate slabs, 3 runs (at most 128 atoms): from 63 s (1 face) to 6.0 min (13 faces) on 16 vCPUs (Intel Xeon), summing to 8.5 min.", "r²SCAN+rVV10 relaxation in a fixed cell, 6 runs (cell with vacuum): from 7 s (42 atoms, 15 k-points, 2 steps) to 78 s (66 atoms, 8 k-points, 21 steps) on 16 vCPUs, summing to 2.7 min.", "r²SCAN+rVV10 single point, 6 runs (cell with vacuum): from 7 s (24 atoms, 36 k-points) to 19 s (66 atoms, 15 k-points) on 16 vCPUs, summing to 73 s.", "r²SCAN+rVV10 single point, 5 runs: from 3 s (6 atoms, 192 k-points) to 12 s (6 atoms, 225 k-points) on 4 vCPUs, summing to 40 s.", "r²SCAN+rVV10 single point with band energies, 3 runs (cell with vacuum): from 15 s (36 atoms, 36 k-points, bands at 47 k-points) to 71 s (66 atoms, 15 k-points, bands at 29 k-points) on 16 vCPUs, summing to 1.9 min.", "r²SCAN+rVV10 single point with band energies, 2 runs (6 atoms, bands at 1 k-point): 3 s (6×6×6 k-mesh) and 7 s (81 k-points) on 4 vCPUs.", "HSE06 single point with band energies (6 atoms, 81 k-points, bands at 2 k-points): 6 s on 16 vCPUs (AMD EPYC).", "HSE06 single point, 2 runs (cell with vacuum): 13 s (30 atoms, 8 k-points) and 16 s (24 atoms, 16 k-points) on 16 vCPUs (AMD EPYC).", "Together these used 4.0 vCPU-hours.", "These runs were for 3 cuts of its faces together."]}}